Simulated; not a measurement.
{"formula": "Y2Be2SiO7", "space_group": "P-42_1m", "property": "piezoelectric response", "method": {"name": "r²SCAN, from the Berry phases and stresses of strained cells, the Born charges and the vibrations at Γ, at 0 K", "program": "dft", "known_error": "In our tests of r²SCAN on three crystals like wurtzite, d₃₃ was 2 to 20% from the measured one, and a soft crystal's coefficients, or those whose electrons' and atoms' parts largely cancel, can be much further off."}, "notes": ["The coefficients are the independent ones of one domain, in Voigt's notation, with x along a and y in the plane of a and b. e is for a held strain, and d for a free crystal. Both change sign in the inverted crystal.", "The remaining notes are on the crystal's structure and ground state.", "The gap in r²SCAN is typically 20 to 30% too narrow, by our tests."], "values": {"largest_longitudinal_e_C_per_m2": 0.52, "largest_longitudinal_d_pC_per_N": 2.9, "largest_shear_d_pC_per_N": 6.0, "size_of_hydrostatic_d_pC_per_N": 0.0, "largest_longitudinal_g_mV_m_per_N": 30.1, "largest_thickness_coupling_k2_percent": 1.0, "largest_shear_thickness_coupling_k2_percent": 2.8, "largest_clamped_film_e31f_C_per_m2": 0.57, "largest_harvesting_figure_GPa": 3.2, "e_C_per_m2": {"e14": 0.49, "e36": 0.37}, "d_pC_per_N": {"d14": 6.0, "d36": 3.2}, "elastic_constants_GPa": {"C11": 321, "C12": 124, "C13": 93.3, "C33": 298, "C44": 83.1, "C66": 114}}, "structure": {"cell": {"a": 7.285, "c": 4.754}, "sites": [["Y", "4e", 0.1591, 0.6591, 0.4932], ["Be", "4e", 0.3631, 0.8631, 0.0407], ["Si", "2a", 0, 0, 0], ["O", "2c", 0, 0.5, 0.8186], ["O", "4e", 0.3584, 0.8584, 0.7087], ["O", "8f", 0.0814, 0.1626, 0.8007]], "relaxed_in": "r²SCAN", "starting_structure": "a measured one from the Crystallography Open Database"}, "ground_state": {"method": "r²SCAN", "program": "dft", "energy_above_hull_meV_per_atom": 0, "magnetic_order": "none"}, "notes_on_the_results": {"notes": ["The longitudinal e is largest in size along (x, y, z) = (0.58, 0.58, 0.58), at +0.52 C/m². Of that, +0.06 comes from the electrons with the atoms held, and +0.46 from the atoms' shifts, to which the vibration at 198 cm⁻¹ (45% Y and 41% O, by kinetic energy) gives +0.29.", "A plate's most nearly longitudinal thickness vibration has a coupling k² of up to 1.0%, with the plate's normal along (x, y, z) = (0.55, 0.55, 0.63). Along it, the static permittivity with the cell held is 10.6, and the stiffness against stretching is 293 GPa. A shear thickness vibration's k² is up to 2.8%, with the normal along the lattice's [110]. Its motion is along (x, y, z) = (0.00, 0.00, 1.00), with an e of 0.49 C/m² in size and a stiffness at zero field of 83.1 GPa. The static permittivity along that normal is 11.5.", "In a film that its substrate holds in the plane, the transverse coefficient e₃₁,f, which is the charge on its faces for a stretch in the plane, is up to 0.57 C/m² in size, with the film's normal along (x, y, z) = (0.41, 0.80, 0.43). With that normal, e₃₁,f is −0.57 C/m² for a stretch along (x, y, z) = (−0.66, −0.07, 0.75), against −0.11 for one across that. Of the −0.57, −0.06 comes from the electrons with the atoms held, and −0.51 from the atoms' shifts, to which the vibration at 198 cm⁻¹ (45% Y and 41% O, by kinetic energy) gives −0.42. The harvesting figure e₃₁,f²/ε is up to 3.2 GPa, with the normal along (x, y, z) = (0.42, 0.78, 0.46), where e₃₁,f is 0.56 C/m² in size and the film's relative permittivity is 11.2.", "In size, the largest longitudinal d is 2.9 pC/N, along (x, y, z) = (0.58, 0.58, 0.58). The largest voltage coefficient g of a plate with electrodes on its faces, which is d over the free crystal's permittivity, both along its normal, is 30.1 mV m/N, along (x, y, z) = (0.56, 0.56, 0.61). The largest shear coefficient of any cut is 6.0 pC/N in size, with the field along a, and the shear in the plane normal to the field. The crystal isn't polar, so an equal pressure on all sides gives no polarisation."]}, "run_times": {"this_property": ["r²SCAN DFPT Γ-point phonons, permittivity and Born charges with their ground state (24 atoms, 48 k-points, further k-points of its own for the field's response): 51 s on 16 vCPUs (AMD EPYC).", "r²SCAN single point with Berry-phase polarisation, 3 runs (24 atoms, 96 k-points): 19 to 21 s each on 4 vCPUs (AMD EPYC), summing to 59 s.", "r²SCAN single point with Berry-phase polarisation, 2 runs (24 atoms, 96 k-points): 10 s each on 16 vCPUs (AMD EPYC).", "Together these used 23 vCPU-minutes."]}}